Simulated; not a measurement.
{"film": "amorphous In–Ga–Zn oxide (In:Ga:Zn = 1:2:1)", "defect": "one added H", "method": "Plane-wave PAW DFT in VASP 6.6.1, with the potentials In_d, Ga_d_GW, Zn, O and H, at 450 eV, in a periodic amorphous cell of about 72 metal atoms, made self-consistent at the one k-point (¼, ¼, ¼). Each run begins with a rough one in PBEsol, which in a charged cell gives a BRMIX warning, as it starts from neutral atoms. Every run is a single point at a structure that r²SCAN relaxed in our DFT code, in a cell that a learned potential had quenched. A defect's structure is a minimum from a search about one site. It needn't be the lowest there, nor its charge the stable one. The cell has one defect for about 100 O, and a uniform background cancels any charge. Its O are matched to the perfect film's by the least movement, which also names any vacant site, and a distance from the defect is from the nearest of that site and its H. r²SCAN and LAK are meta-GGAs, and HSE06 is a screened hybrid. A quadrupole coupling, as NMR sees it, is C_Q = eQV_zz/h, where V_zz is the largest principal value in size of the electric field gradient at the nucleus, with the atoms at rest and no spin. η is that tensor's asymmetry, from 0 to 1, and near 1 the sign of C_Q means little. Q is 2.85783 for ²H, −25.58 for ¹⁷O, 772 for ¹¹⁵In, 107 for ⁷¹Ga and 122 for ⁶⁷Zn, in mb (Pyykkö, Mol. Phys. 116, 1328, 2018), the last good to 8%. The cores are frozen, so their polarisation is left out. The atoms described are any H, any hydroxyl's O, the nearest metal to any H on metal and, where electrons are trapped, the nearby metal or pair of metals whose spheres gain most s electrons in r²SCAN. Beside an H, those must also match the metals that hold the electrons in our DFT code. If that leaves no O or no metal, the most changed one is added, which is that within 4 Å whose 1s level the defect moves most, up or down. In, Ga and Zn count as bonded to O within 2.65, 2.35 and 2.5 Å, and to H within 2.45, 2.2 and 2.25, and H to O within 1.3.", "film's_making": "The film is modelled by 8 cubic, periodic and stoichiometric cells of 171 atoms, with no surface and no hydrogen of their own. A learned potential cooled each from a melt, at 10 K/ps from 1,900 to 700 K, at no pressure. r²SCAN relaxed the cells to zero pressure, though a cube keeps a shear stress of about 1 GPa, and aged them: it put a vacancy (neutral, and +2) or a proton at each O, or a hydride beside each metal atom, relaxed, undid that and relaxed again, and kept any form that was over 0.04 eV lower with no O–O or metal–metal bond. A wider search can still find lower ones. A sputtered or ALD film isn't made so, and its structure may differ.", "known_errors": "Against PySCF's r²SCAN with all electrons in 11 small molecules, the gradients at In, Ga and Zn were on average 10 to 12% too small with the usual potentials, and 2 to 4% with semicore ones, which free the next s and p shells. With either they were about 4% too small at O, and 3% too large at H. In four cells of amorphous InGaZnO₄, semicore potentials raised In's by 10%, Ga's by 9% and Zn's by 4%. No value here is corrected for that. In five defects' cells with the usual potentials, a cutoff of 600 eV or four k-points moved an element's in r²SCAN by under 1% on average. No larger cell was tried, and no second code has repeated a film.", "lab_check": "Against seven measured couplings of Zn, Ga and O in crystalline oxides and hydroxides, r²SCAN's median miss was 20%, which misses our bar of 15%, LAK's 20% and HSE06's 18%. r²SCAN's were 20 to 26% too small at three Ga, 43% at the one Zn, and up to 17% too large at three O. With semicore potentials, which we tried afterwards, its median miss was 18%. We found none at In or H, or in a film.", "series": "Quadrupole couplings: added H atoms in amorphous In–Ga–Zn oxide (In:Ga:Zn = 1:2:1)", "cell": {"name": "cell 7, site 97", "atoms_with_no_defect": "In18 Ga36 Zn18 O99", "side_Å": 12.81, "film's_density_g/cm³": 5.66}, "charge": "−1", "hydrogen_is": "H on metal", "atoms_within_4_Å_of_the_defect_or_described_below,_by_their_numbers_in_this_cell,_xyz_in_Å": "H 171: 0.00 0.00 0.00; Ga 19: 0.60 0.66 1.33; Zn 61: -0.89 1.39 -1.28; O 72: 0.14 2.38 0.05; O 81: 1.04 -1.18 1.91; O 118: -0.63 -0.42 -2.43; O 136: 2.29 -0.88 -1.04; O 145: -2.13 -0.02 1.67; In 13: 0.51 -2.10 -1.74; O 161: -1.01 -2.68 -0.28; Zn 62: -1.67 -1.92 1.50; O 115: 2.39 1.43 1.15; Zn 68: 2.22 -2.12 0.74; Ga 20: 3.14 0.64 -0.33; O 110: 0.17 1.39 2.97; O 104: -2.70 1.77 -0.69; Ga 47: -3.31 0.35 0.32; O 97: -3.12 -1.00 -0.94; O 129: -0.26 2.24 -3.01; Ga 26: -2.61 -0.84 -2.71; Ga 45: 1.93 3.33 0.12; Ga 53: 0.12 0.58 -3.82; O 99: 1.46 -3.57 -0.33; Ga 39: -0.86 3.67 0.97; O 106: 2.98 2.24 -1.27; Zn 57: 1.75 2.39 -2.66", "about_this_form": ["This form came from a search for H on metal, which usually isn't the lowest at this charge: in r²SCAN a hydroxyl beside a metal–metal bond is often lower."], "nuclei": [{"nucleus": "²H of atom 171", "is": "an H on metal", "neighbours_(and_how_many_O_each_metal_has)": "Ga at 1.60 Å (4 O), Zn at 2.09 Å (4 O); nearest O at 2.38 and 2.47 Å", "C_Q_MHz": {"r²SCAN": 0.063, "LAK": 0.066, "HSE06": 0.064}, "η": {"r²SCAN": 0.28, "LAK": 0.28, "HSE06": 0.28}}, {"nucleus": "¹⁷O of atom 81", "is": "the most changed O within 4 Å", "neighbours_(and_how_many_O_each_metal_has)": "Ga at 1.80 Å (4 O), Zn at 1.91 Å (4 O), Ga at 1.97 Å (4 O)", "from_the_defect_Å": 2.47, "in_the_perfect_film": "Ga at 1.87 Å (4 O), Ga at 1.88 Å (4 O), Zn at 1.96 Å (4 O)", "moved_from_there_Å": 0.3, "in_the_perfect_film_in_r²SCAN": {"C_Q_MHz": 5.18, "η": 0.93}, "C_Q_MHz": {"r²SCAN": 5.13, "LAK": 4.85, "HSE06": 5.3}, "η": {"r²SCAN": 0.45, "LAK": 0.46, "HSE06": 0.46}}, {"nucleus": "⁷¹Ga of atom 19", "is": "the nearest metal to an H on metal", "neighbours": "O at 1.85, 1.96, 1.97 and 2.19 Å; H at 1.60 Å; nearest metal Ga at 3.04 Å", "from_the_defect_Å": 1.6, "in_the_perfect_film": "O at 1.81, 1.87, 1.87 and 1.93 Å; nearest metal Zn at 2.99 Å", "moved_from_there_Å": 0.32, "in_the_perfect_film_in_r²SCAN": {"C_Q_MHz": 19.0, "η": 0.46}, "C_Q_MHz": {"r²SCAN": -31.5, "LAK": -31.9, "HSE06": -32.5}, "η": {"r²SCAN": 0.27, "LAK": 0.26, "HSE06": 0.25}}], "other_atoms_within_4_Å": {"columns": "the atom (and its neighbours), its distance from the defect in Å, C_Q in MHz in the perfect film in r²SCAN, the same here in r²SCAN, LAK and HSE06, and η here in r²SCAN", "rows": ["Zn 61 (4 O and 1 H, was 4 O) 2.09 21.7 18.5 18.6 18.7 0.07", "O 72 (Ga3Zn, was Ga2Zn) 2.38 4.82 2.25 2.14 2.32 0.86", "O 118 (InGa2Zn) 2.55 2.32 2.23 2.09 2.38 0.39", "O 136 (InGa2Zn) 2.67 3.19 3.11 2.95 3.27 0.84", "O 145 (InGaZn) 2.71 4.63 5.00 4.69 5.19 0.30", "In 13 (6 O) 2.78 124 -105 -104 -110 0.95", "O 161 (In2GaZn) 2.87 2.84 2.88 2.78 2.93 0.72", "Zn 62 (4 O) 2.95 14.9 14.9 15.3 15.4 0.34", "O 115 (Ga3Zn) 3.02 3.41 3.87 3.71 3.94 0.29", "Zn 68 (4 O) 3.16 23.6 30.0 30.7 30.6 0.51", "Ga 20 (4 O) 3.22 -20.8 -22.1 -22.1 -23.1 0.70", "O 110 (InGaZn) 3.28 5.23 5.28 4.96 5.46 0.18", "O 104 (InGaZn) 3.30 3.85 4.30 4.07 4.42 0.23", "Ga 47 (4 O) 3.34 11.3 10.8 10.6 11.2 0.64", "O 97 (InGa2) 3.41 5.61 5.72 5.43 5.88 0.49", "O 129 (GaZn3) 3.76 2.28 2.20 2.03 2.25 0.76", "Ga 26 (5 O) 3.85 -22.8 -23.2 -23.4 -24.3 0.62", "Ga 45 (6 O, was 5 O) 3.85 14.8 -12.0 -12.1 -12.5 0.68", "Ga 53 (4 O) 3.87 22.8 20.2 20.2 20.9 0.61", "O 99 (In2GaZn) 3.87 -1.07 0.82 -0.72 0.84 0.83", "Ga 39 (4 O) 3.89 -18.3 -19.4 -19.4 -20.4 0.52", "O 106 (Ga2Zn2) 3.94 1.05 1.60 1.50 1.69 0.81", "Zn 57 (5 O) 3.98 -22.1 -24.7 -25.0 -25.5 0.44"]}, "run_times": ["r²SCAN ground state, with core levels and field gradients, in VASP, 2 runs (171 to 172 atoms): 662 to 703 s each on 16 vCPUs (AMD EPYC, Intel Xeon).", "LAK ground state, with core levels and field gradients, in VASP (172 atoms): 635 s on 16 vCPUs (Intel Xeon).", "HSE06 ground state, with core levels and field gradients, in VASP (172 atoms): 2,936 s on 16 vCPUs (Intel Xeon)."]}